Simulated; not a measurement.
{"formula": "Cs4NaU3O12", "space_group": "Im-3m", "property": "magnetic ground state among collinear orders", "method": {"name": "r²SCAN", "program": "dft", "known_error": "On oxides and halides that come out as metals without a U in our tests, it told rightly whether a magnet has a net moment or is an antiferromagnet in 25 of 44, and gave moments to 32 of 38 that have no magnetic order. Its competing phases and elements may have used any of our builds. Put on one zero, their energies agreed within 0.13 meV per atom in nine of ten, but about one magnetic run in fifty ended in another state."}, "notes": ["The moments are spins alone, and a site's is that within a sphere whose radius is about 0.4 of its atom's shortest bond.", "A label such as O1 counts that element's sites, in the structure's order.", "The values with spin–orbit coupling rest on a further run, with no atom moved and the spins started along c. All the others leave it out.", "Without a U, r²SCAN can turn an insulating oxide or halide with moments into a metal.", "r²SCAN can give a metal moments that are too large, or that the real one lacks, and can choose the wrong order."], "caution": "Some of these results are doubtful; see the notes after them.", "structure": {"cell": {"a": 8.908}, "sites": [["Cs", "8c", 0.25, 0.25, 0.25], ["Na", "2a", 0, 0, 0], ["U", "6b", 0, 0.5, 0.5], ["O", "12d", 0.25, 0, 0.5], ["O", "12e", 0.2885, 0, 0]], "relaxed_in": "r²SCAN", "starting_structure": "a calculated one from the Alexandria database"}, "values": {"magnetic_order": "ferromagnetic", "kind_of_order_is_decided_in_this_method": true, "net_moment_μB_per_formula_unit": 1.0, "magnetisation_T": 0.033, "site_moments_μB": {"O1": 0.12, "O2": 0.04}, "spin_polarisation_at_fermi_level_percent": -95, "whole_band_gap_of_the_insulating_spin_eV": 2.36, "with_spin_orbit": {"net_spin_moment_μB_per_formula_unit": 0.0}, "without_it_on_the_same_k_points": {"net_spin_moment_μB_per_formula_unit": 1.0}, "list_of_orders": [{"order": "parallel spins", "energy_meV_per_magnetic_atom": 0}, {"order": "no moments", "energy_meV_per_magnetic_atom": 6.5}]}, "ground_state": {"method": "r²SCAN", "program": "dft", "energy_above_hull_meV_per_atom": 41}, "notes_on_the_results": {"notes": ["By their coarse meshes of k-points, the list's energies can be several meV off.", "The polarisation is averaged over about 0.1 eV, and is negative since it favours the minority spin.", "This is the lowest state found from seven collinear starts. The list's distances and energies, per magnetic atom, are from rougher runs with fewer k-points, on the structure relaxed from parallel spins. With the full k-points, and relaxed only where that promised a gain, the best other state lies 6.7 meV per magnetic atom higher. The atoms that count as magnetic here are half of the O.", "The ground state's Fermi level lies less than 0.1 eV below a gap of about 2.2 eV, with 1 hole between them for every 20 atoms. A functional without exact exchange, or a high symmetry, can spread out a carrier that the real crystal traps. It is a half-metal, with its gap in the majority spin.", "Its states at the Fermi level have no value with spin–orbit coupling, since the ground state and the further runs with it and without it don't all have the same net moment, which may or may not be the coupling's doing.", "The moments vanish in a run with spin–orbit coupling, so the magnetic order that is given may exist only without it."]}}